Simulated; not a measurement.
{"formula": "NiRhIn2", "space_group": "P4/mmm", "property": "plasma frequency and Fermi velocity", "method": {"name": "r²SCAN", "program": "The DFT code and BoltzTraP2 26.3.1", "known_error": "In our tests on 28 metals, its plasma frequencies missed the measured ones by 13% in the median and were mostly too high, most of all in the magnets Fe and FeSn, at 1.7 and 2.6 times the measured."}, "notes": ["BoltzTraP2 interpolated the bands from 288 irreducible k-points. The sums over the Fermi surface are at 300 K, without spin–orbit coupling. The plasma frequency is Drude's, unscreened. All electrons are taken to have one mean free path λ, which isn't calculated. Correlations that make electrons heavier are left out."], "values": {"plasma_frequency_eV": 5.73, "rms_fermi_velocity_1e5_m_per_s": 5.91, "resistivity_times_mean_free_path_1e-16_ohm_m2": 9.58, "lowest_plasma_frequency_eV": 4.4, "highest_plasma_frequency_eV": 6.29, "resistivity_times_mean_free_path_along_best_axis_1e-16_ohm_m2": 7.88, "resistivity_times_mean_free_path_along_worst_axis_1e-16_ohm_m2": 16.9}, "structure": {"cell": {"a": 4.532, "c": 3.1}, "sites": [["Ni", "1a", 0, 0, 0], ["Rh", "1c", 0.5, 0.5, 0], ["In", "2e", 0, 0.5, 0.5]], "relaxed_in": "r²SCAN", "starting_structure": "a calculated one from the Alexandria database"}, "ground_state": {"method": "r²SCAN", "program": "dft", "energy_above_hull_meV_per_atom": 83, "magnetic_order": "none"}, "notes_on_the_results": {"notes": ["The plasma frequency is 6.29 eV in the ab plane and 4.40 along c, with a root mean square of 5.73. On their own k-mesh, these sums have 0.57 states per eV and atom at the Fermi level.", "The resistivity times λ is 7.88 × 10⁻¹⁶ Ω m² in the ab plane and 16.9 along c, with a harmonic mean of 9.58."]}, "run_times": {"this_property": ["r²SCAN single point with band energies, 3 runs (4 atoms, 648 k-points): from 8 s (bands at 125 k-points) to 11 s (bands at 320 k-points) on 4 vCPUs (Intel Xeon), summing to 28 s.", "BoltzTraP2, band interpolation and Boltzmann transport, 2 runs (4 atoms, 3 bands): 6 s (125 irreducible k-points) and 6 s (288 irreducible k-points) on 4 vCPUs (AMD EPYC).", "Together these used 2.7 vCPU-minutes."]}}